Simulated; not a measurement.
{"formula": "K6Fe3Br14", "space_group": "P1", "property": "effective masses", "method": {"name": "r²SCAN+U+rVV10 without spin–orbit coupling or phonons, as the bare bands' conductivity masses, averaged over each edge's carriers at 300 K", "program": "The DFT code and BoltzTraP2 26.3.1"}, "notes": ["A carrier's mass is the harmonic mean over directions.", "The distance to the next band is the least at one k-point, among the states within 0.1 eV of the edge.", "A density-of-states mass is that of one band with both spins which would hold as many carriers.", "The moments are held in their order, which a real crystal may have lost at 300 K. Another order, even of nearly the same energy, can halve or double a heavy mass.", "Values are capped at 50 mₑ. A heavier mass is only rough, and the interpolation's noise can make it far too light.", "These masses can depend strongly on the U, and with the same U two codes differed by a quarter in one of our tests. Real carriers in such a crystal may hop as small polarons, which are left out.", "Coordinates of k are in the reciprocal axes of the conventional cell.", "The remaining notes are on the crystal's structure and ground state.", "The crystal's structure is within 0.1 Å of space group P3.", "In our tests on five chlorides and bromides, the gap in r²SCAN with a U was up to 1.5 eV too narrow.", "r²SCAN+U+rVV10 can choose the wrong magnetic order, or give one to a crystal that really has none.", "With a U, an order of the d orbitals can distort a crystal far more than it really does."], "caution": "Some of these results are doubtful; see the notes after them.", "structure": {"cell": {"a": 6.586, "b": 11.348, "c": 11.359, "alpha": 119.87, "beta": 90.1, "gamma": 90.17}, "sites": [["K", "1a", 0, 0, 0], ["K", "1a", 0.0001, 0.0752, 0.5984], ["K", "1a", 0.0149, 0.6, 0.5239], ["K", "1a", 0.5418, 0.3633, 0.1518], ["K", "1a", 0.5418, 0.4453, 0.7347], ["K", "1a", 0.5419, 0.8636, 0.2363], ["Fe", "1a", 0.1079, 0.5582, 0.0402], ["Fe", "1a", 0.2337, 0.2236, 0.3735], ["Fe", "1a", 0.5887, 0.8915, 0.707], ["Br", "1a", 0.0127, 0.0067, 0.2884], ["Br", "1a", 0.0149, 0.3099, 0.2424], ["Br", "1a", 0.0154, 0.3559, 0.59], ["Br", "1a", 0.2182, 0.897, 0.7111], ["Br", "1a", 0.2278, 0.335, 0.9066], ["Br", "1a", 0.2311, 0.6464, 0.2632], ["Br", "1a", 0.232, 0.6924, 0.9512], ["Br", "1a", 0.452, 0.0913, 0.1579], ["Br", "1a", 0.4521, 0.1397, 0.5066], ["Br", "1a", 0.4568, 0.438, 0.4564], ["Br", "1a", 0.7103, 0.1282, 0.8496], ["Br", "1a", 0.715, 0.7946, 0.4717], ["Br", "1a", 0.7166, 0.7459, 0.7957], ["Br", "1a", 0.7478, 0.559, 0.0407]], "relaxed_in": "r²SCAN+U+rVV10 (U = 2.5 eV on Fe)", "starting_structure": "a calculated one from the Alexandria database"}, "values": {"electron_mass_mₑ": "over 50", "electron_masses_by_direction_mₑ": {"along a": 21, "at 2° from the normal to the ab plane": "over 50", "at 2° from b": "over 50"}, "electron_density_of_states_mass_mₑ": 10, "effective_density_of_conduction_states_at_300_K_per_cm3": 8.2e+20, "conduction_bottom_at": "zone-boundary point k = (0, 0.5, 0)", "distance_to_the_next_conduction_band_of_its_spin_eV": 0.02, "distance_to_the_conduction_bottom_of_the_other_spin_eV": 2.05, "hole_mass_mₑ": 16, "hole_masses_by_direction_mₑ": {"along a": 5.5, "at 15° from c": "over 50", "at 15° from the normal to the ac plane": "over 50"}, "hole_density_of_states_mass_mₑ": 6.3, "effective_density_of_valence_states_at_300_K_per_cm3": 4e+20, "valence_top_at": "Γ", "distance_to_the_next_valence_band_of_its_spin_eV": 0.84, "distance_to_the_valence_top_of_the_other_spin_eV": 0.77}, "ground_state": {"method": "r²SCAN+U+rVV10", "program": "dft", "energy_above_hull_meV_per_atom": 7, "magnetic_order": "ferrimagnetic", "kind_of_order_is_decided_in_this_method": false}, "notes_on_the_results": {"notes": ["Electrons, whose edge lies at the zone-boundary point k = (0, 0.5, 0): 21.3 mₑ along a, 690 at 2° from the normal to the ab plane and 780 at 2° from b, with a harmonic mean of 60. Their density-of-states mass, that of one band with both spins which would hold as many carriers as all their valleys do, is 10.2 mₑ. At the edge's own wavevector, the next band of its spin lies 0.08 eV higher. Among the states within 0.1 eV of the edge, that vertical distance falls to about 0.02 eV. The other spin's edge lies about 2.05 eV higher.", "Holes, whose edge lies at Γ: 5.54 mₑ along a, 430 at 15° from c and 1600 at 15° from the normal to the ac plane, with a harmonic mean of 16.4. Their density-of-states mass, that of one band with both spins which would hold as many carriers as all their valleys do, is 6.29 mₑ. At the edge's own wavevector, the next band of its spin lies 0.95 eV lower. Among the states within 0.1 eV of the edge, that vertical distance falls to about 0.84 eV. The other spin's edge lies about 0.77 eV lower.", "HSE06 puts the conduction bottom at zone-boundary point k = (0.5, −0.5, 0), so the electrons' masses may differ from these.", "The remaining notes are on the crystal's structure and ground state.", "The crystal's relaxation began in space group P3 with 23 atoms in the primitive cell, and didn't keep that symmetry.", "The magnetic order is undecided, since the lowest states are too close to rank with confidence."], "on_the_method": {"known_error": "We have no test on magnets or on bands as narrow as its electrons' and holes', whose masses depend strongly on the functional and the U, and whose real carriers often hop as small polarons."}}, "run_times": {"this_property": ["r²SCAN+U+rVV10 single point with band energies, 4 runs (23 atoms, 80 k-points, spin-polarised): from 89 s (bands at 28 k-points) to 4.7 min (bands at 320 k-points) on 16 vCPUs, summing to 12 min.", "BoltzTraP2, band interpolation and Boltzmann transport (23 atoms, 8 bands, 50 irreducible k-points): 3 s on 4 vCPUs (AMD EPYC).", "Together these used 3.2 vCPU-hours."]}}